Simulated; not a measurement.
{"formula": "TiBr2", "space_group": "P-3m1", "property": "the formation energy and the cohesive energy", "method": {"name": "the RPA on formation and cohesion, starting from the crystal as relaxed in r²SCAN+U+rVV10 (U = 1.4 eV on Ti)", "program": "VASP 6.6.1", "as_run": ["VASP calculated the energy by the RPA, with exact exchange, on r²SCAN's orbitals, for the structure that r²SCAN+U+rVV10 relaxed, and moved no atom."], "by_quantity": ["formation energy: RPA; from hcp Ti", "cohesive energy: RPA"], "in_general": "Exact exchange plus correlation in the random-phase approximation (RPA), on r²SCAN's orbitals, for the relaxed crystal, its elements and most free atoms, without vibrations. It takes metals and magnets. In our tests it missed 41 measured formation enthalpies by 0.05 eV per atom on average, and r²SCAN by 0.07. Twelve light insulators' cohesive energies were 0.1 to 0.4 eV per atom below the measurements in Goldzak et al. (2022). VASP gives the exchange and correlation energies. In a second check, our DFT code repeats them for the crystal and most elements, but no free atom. Our own scripts combine and extrapolate runs with several cutoffs, k-meshes, boxes and frozen cores.", "caveats": ["In our tests on six magnetic compounds with O, S or F and no f element, VASP's RPA missed the measured formation enthalpies by 0.05 eV per atom on average (r²SCAN by 0.08), and bound NiO 0.12 too weakly.", "The error is judged from the changes with the k-mesh and from tests against a second program. The cohesive energy's error also has an allowance for the free atoms, which is largest, and partly a guess, for an open d shell. Both errors leave out the RPA's own error.", "The RPA's orbitals, r²SCAN's and not PBEsol's, were chosen here partly because they matched measured energies and volumes slightly better, in tests that may have included this crystal."]}, "notes": ["In our tests on six magnetic compounds with O, S or F and no f element, VASP's RPA missed the measured formation enthalpies by 0.05 eV per atom on average (r²SCAN by 0.08), and bound NiO 0.12 too weakly. Our DFT code's RPA bound NiO and MnO 0.03 and 0.09 more weakly than VASP's did, so a formation energy's error allows 0.03 eV for each μB.", "The error is judged from the changes with the k-mesh and from tests against a second program. The cohesive energy's error also has an allowance for the free atoms, which is largest, and partly a guess, for an open d shell. Both errors leave out the RPA's own error. The calculations went as far as 75 k-points for TiBr₂."], "structure": {"cell": {"a": 3.894, "c": 6.214}, "sites": [["Ti", "1a", 0, 0, 0], ["Br", "2d", "1/3", "2/3", 0.2443]], "relaxed_in": "r²SCAN+U+rVV10 (U = 1.4 eV on Ti)", "starting_structure": "a calculated one from the Materials Project"}, "values": {"formation_energy_by_the_RPA_in_eV_per_atom": "-1.28 (from hcp Ti)", "cohesive_energy_by_the_RPA_in_eV_per_atom": 3.59}, "notes_on_the_results": {"notes": ["VASP calculated the energy by the RPA, with exact exchange, on r²SCAN's orbitals, for the structure that r²SCAN+U+rVV10 relaxed, and moved no atom.", "Formation energy by the RPA: −1.28 ± 0.04 eV per atom, from hcp Ti (space group P6_3/mmc) and solid Br₂ (space group Cmce), whose energies were found beforehand. Solid Ti and Br are as r²SCAN+rVV10 relaxed them.", "r²SCAN+U+rVV10 itself gives a formation energy of −1.466 eV per atom, from Ti's fitted energy.", "Cohesive energy by the RPA: 3.59 ± 0.21 eV per atom, from free atoms, without zero-point motion. For comparison, it gives 4.6 ± 0.6 for hcp Ti and 1.17 for solid Br₂, in eV per atom.", "On the same structure as the RPA, exact exchange alone gives 2.3 eV per atom. All of these leave out spin–orbit coupling, which lowers a free atom of Br, whose shell is open. That alone would make a measured cohesive energy lower, by up to about 0.11 eV per atom.", "TiBr₂ was run with spin, in the magnetic order that it was relaxed in, and r²SCAN's orbitals give it up to 1.5 μB on an atom."], "on_the_method": {"uncertainty_of_the_calculation": {"formation energy": "0.04 eV per atom", "cohesive energy": "0.21 eV per atom"}}}, "run_times": {"this_calculation": ["Choice of k-meshes: 1 s on 4 vCPUs (Intel Xeon).", "VASP, r²SCAN ground state, 2 runs (6 atoms, spin-polarised): 48 s (12 k-points) and 17 min (864 k-points) on 16 vCPUs (AMD EPYC).", "VASP, RPA@r²SCAN total energy with its ground state (6 atoms, 12 k-points, 460 eV cutoff, all bands, 307 eV response cutoff, spin-polarised): 2.4 h on 32 vCPUs (AMD EPYC).", "VASP, RPA@r²SCAN total energy at reduced cutoffs with its ground state (6 atoms, 12 k-points, 380 eV cutoff, bands to 154 eV, 105 eV response cutoff, spin-polarised): 7.2 min on 16 vCPUs (AMD EPYC).", "VASP, RPA@r²SCAN total energy at reduced cutoffs with its ground state, 2 runs (6 atoms, 380 eV cutoff, bands to 154 eV, 105 eV response cutoff, spin-polarised): 15 min (32 k-points) and 58 min (75 k-points) on 32 vCPUs.", "Together these used 123 vCPU-hours."]}}